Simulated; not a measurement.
{"formula": "C9H11ClCu2O10", "space_group": "Cmcm", "property": "electric field gradients and quadrupole couplings", "method": {"name": "r²SCAN+rVV10", "program": "dft", "known_error": "In our tests on 74 crystals, none a known magnet or with a U, 83 quadrupole couplings lay typically 10% from the measured ones, but small ones can be far off, and in four salts with nearly degenerate d orbitals Fe's Mössbauer splittings were mostly 1.6 to 3 times too large."}, "notes": ["The gradients are for atoms at rest. Vzz is the tensor's principal value of largest size. A coupling is the size of eQVzz/h, for the isotope's tabulated quadrupole moment Q (Stone, IAEA, INDC(NDS)-0833, 2021). A site's number counts its element's sites in the structure's order.", "The gradients are those of the magnetic state, whose order, uneven filling of the orbitals or slight distortion can give a site a gradient or an asymmetry that the structure's symmetry forbids. Where it makes a site's atoms differ, the largest is given. An NQR line leaves out the hyperfine field of that order, which would split it.", "Our tests had no ²H. Where water or a CH₃, NH₃ or NH₄ group turns, a measured coupling is an average, and can be far smaller.", "The remaining notes are on the crystal's structure and ground state.", "r²SCAN binds monovalent Cu in oxides too weakly against divalent Cu and the metal, by about 0.1 eV for each Cu atom in our test against measurement. So it makes Cu₂O unstable against CuO and Cu, though the real one is stable. r²SCAN binds monovalent Cu in halides too weakly against divalent Cu and the metal, by 0.3 to 0.5 eV for each Cu atom in our tests against measurement. So it makes the real CuCl, CuBr and CuI unstable, and halides with less Cu too stable.", "Without a U, the gap in r²SCAN+rVV10 of a compound with moments on an open d shell can be several times too narrow.", "r²SCAN+rVV10 can choose the wrong magnetic order, or give one to a crystal that really has none."], "caution": "Some of these results are doubtful; see the notes after them.", "values": {"sites": {"Cu": {"Vzz_1e21_V_per_m2": -14.3, "asymmetry": 0.07, "Vzz_axis": "at 81° to its shortest bond (to O)", "isotope": "63Cu", "quadrupole_coupling_size_MHz": 76.0, "highest_NQR_line_MHz": 38.0}, "H1": {"Vzz_1e21_V_per_m2": 2.82, "asymmetry": 0.01, "isotope": "2H", "quadrupole_coupling_size_MHz": 0.195, "highest_NQR_line_MHz": 0.147}, "H2": {"Vzz_1e21_V_per_m2": 2.84, "asymmetry": 0.03, "isotope": "2H", "quadrupole_coupling_size_MHz": 0.196, "highest_NQR_line_MHz": 0.149}, "H3": {"Vzz_1e21_V_per_m2": 3.64, "asymmetry": 0.13, "isotope": "2H", "quadrupole_coupling_size_MHz": 0.252, "highest_NQR_line_MHz": 0.197}, "H4": {"Vzz_1e21_V_per_m2": 3.45, "asymmetry": 0.12, "isotope": "2H", "quadrupole_coupling_size_MHz": 0.238, "highest_NQR_line_MHz": 0.186}, "C1": {"Vzz_1e21_V_per_m2": 3.39, "asymmetry": 0.56}, "C2": {"Vzz_1e21_V_per_m2": 2.29, "asymmetry": 0.56}, "C3": {"Vzz_1e21_V_per_m2": 4.13, "asymmetry": 0.13}, "C4": {"Vzz_1e21_V_per_m2": 3.89, "asymmetry": 0.07}, "C5": {"Vzz_1e21_V_per_m2": 2.21, "asymmetry": 0.6}, "C6": {"Vzz_1e21_V_per_m2": 3.5, "asymmetry": 0.76}, "O1": {"Vzz_1e21_V_per_m2": 11.9, "asymmetry": 0.98, "isotope": "17O", "quadrupole_coupling_size_MHz": 7.35, "highest_NQR_line_MHz": 1.95}, "O2": {"Vzz_1e21_V_per_m2": -14.1, "asymmetry": 0.05, "isotope": "17O", "quadrupole_coupling_size_MHz": 8.72, "highest_NQR_line_MHz": 2.62}, "O3": {"Vzz_1e21_V_per_m2": 10.3, "asymmetry": 0.26, "isotope": "17O", "quadrupole_coupling_size_MHz": 6.37, "highest_NQR_line_MHz": 1.89}, "O4": {"Vzz_1e21_V_per_m2": -13.5, "asymmetry": 0.66, "isotope": "17O", "quadrupole_coupling_size_MHz": 8.35, "highest_NQR_line_MHz": 2.34}, "Cl": {"Vzz_1e21_V_per_m2": -2.75, "asymmetry": 0.16, "isotope": "35Cl", "quadrupole_coupling_size_MHz": 5.43, "highest_NQR_line_MHz": 2.72}}}, "structure": {"cell": {"a": 14.148, "b": 14.689, "c": 7.181}, "sites": [["Cu", "8g", 0.1532, 0.1103, 0.25], ["H", "4c", 0, 0.6213, 0.25], ["H", "8g", 0.1507, 0.367, 0.25], ["H", "16h", 0.0959, 0.0957, 0.578], ["H", "16h", 0.2021, 0.0743, 0.5836], ["C", "4c", 0, 0.2562, 0.25], ["C", "4c", 0, 0.3582, 0.25], ["C", "4c", 0, 0.5476, 0.25], ["C", "8g", 0.0853, 0.4054, 0.25], ["C", "8g", 0.0853, 0.5003, 0.25], ["C", "8g", 0.1741, 0.5542, 0.25], ["O", "8g", 0.08, 0.2191, 0.25], ["O", "8g", 0.1741, 0.6377, 0.25], ["O", "8g", 0.2544, 0.5083, 0.25], ["O", "16h", 0.1561, 0.1144, 0.5229], ["Cl", "4c", 0, -0.0168, 0.25]], "relaxed_in": "r²SCAN+rVV10", "starting_structure": "a measured one from the Crystallography Open Database"}, "ground_state": {"method": "r²SCAN+rVV10", "program": "dft", "energy_above_hull_meV_per_atom": 138, "magnetic_order": "antiferromagnetic"}, "notes_on_the_results": {"notes": ["Among the atoms of Cu, Vzz lies along 2 different directions.", "By Löwdin's projections, Cu's d orbitals hold 9.26 electrons, and dxy + dx²−y² − (dxz + dyz)/2 − dz² is −0.65, with z along the axis of Vzz. These counts move charge from anions to cations, so they compare only between sites with like neighbours, and to about 0.03 electron. A positive imbalance makes Vzz more positive, but uneven p orbitals, which aren't counted, often outweigh it.", "Where the asymmetry is near 1, Vzz's sign and axis say little.", "The remaining notes are on the crystal's structure and ground state.", "The crystal's relaxation moved far from the starting structure."]}, "run_times": {"this_property": ["r²SCAN+rVV10 single point with electric field gradients (66 atoms, 54 k-points, spin-polarised): 83 s on 16 vCPUs (AMD EPYC).", "r²SCAN+rVV10 single point (66 atoms, 54 k-points, spin-polarised): 1.8 min on 16 vCPUs (AMD EPYC).", "Together these used 50 vCPU-minutes."]}}